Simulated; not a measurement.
{"formula": "Ti4Ru3Rh", "space_group": "Pmmm", "property": "plasma frequency and Fermi velocity", "method": {"name": "r²SCAN", "program": "The DFT code and BoltzTraP2 26.3.1", "known_error": "In our tests on 28 metals, its plasma frequencies missed the measured ones by 13% in the median and were mostly too high, most of all in the magnets Fe and FeSn, at 1.7 and 2.6 times the measured."}, "notes": ["BoltzTraP2 interpolated the bands from 306 irreducible k-points. The sums over the Fermi surface are at 300 K, without spin–orbit coupling. The plasma frequency is Drude's, unscreened. All electrons are taken to have one mean free path λ, which isn't calculated. Correlations that make electrons heavier are left out."], "structure": {"cell": {"a": 3.089, "b": 4.33, "c": 8.652}, "sites": [["Ti", "1a", 0, 0, 0], ["Ti", "1c", 0, 0, 0.5], ["Ti", "2r", 0, 0.5, 0.2464], ["Ru", "1f", 0.5, 0.5, 0], ["Ru", "2s", 0.5, 0, 0.2519], ["Rh", "1h", 0.5, 0.5, 0.5]], "relaxed_in": "r²SCAN", "starting_structure": "a calculated one from the Alexandria database"}, "values": {"plasma_frequency_eV": 4.11, "rms_fermi_velocity_1e5_m_per_s": 5.07, "resistivity_times_mean_free_path_1e-16_ohm_m2": 15.3, "lowest_plasma_frequency_eV": 3.37, "highest_plasma_frequency_eV": 4.63, "resistivity_times_mean_free_path_along_best_axis_1e-16_ohm_m2": 11.6, "resistivity_times_mean_free_path_along_worst_axis_1e-16_ohm_m2": 23.6}, "ground_state": {"method": "r²SCAN", "program": "dft", "energy_above_hull_meV_per_atom": 7, "magnetic_order": "none"}, "notes_on_the_results": {"notes": ["The plasma frequency is 4.63 eV along a, 4.23 along b and 3.37 along c, with a root mean square of 4.11. On their own k-mesh, these sums have 0.36 states per eV and atom at the Fermi level.", "The resistivity times λ is 11.6 × 10⁻¹⁶ Ω m² along a, 14.9 along b and 23.6 along c, with a harmonic mean of 15.3."]}, "run_times": {"this_property": ["r²SCAN single point with band energies (8 atoms, 378 k-points, bands at 120 k-points): 16 s on 4 vCPUs (AMD EPYC).", "r²SCAN single point with band energies, 2 runs (8 atoms, 378 k-points): 9 s (bands at 306 k-points) and 10 s (bands at 320 k-points) on 16 vCPUs (AMD EPYC).", "BoltzTraP2, band interpolation and Boltzmann transport, 2 runs (8 atoms, 9 bands): 6 s (120 irreducible k-points) and 7 s (306 irreducible k-points) on 4 vCPUs (AMD EPYC).", "Together these used 7.0 vCPU-minutes."]}}